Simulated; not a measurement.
{"material": "amorphous SiO₂/largely crystalline HfO₂ with an oxide layer of 50% B and 50% Y", "family": "dipole layers between amorphous silica and largely crystalline hafnia", "design": {"dopant": "B", "codopant": "Y", "share": 50}, "added_cations_1e14_per_cm2": {"B": 3.63, "Y": 3.63}, "method": "Learned potentials made this structure. NEP89 quenched the two films, and PET-MAD relaxed them, and then, with every mass set to 25 u, melted the middle of the stack at 5000 K, held it at 3200 K for 4.5 ps, cooled it to 1400 K in 9 ps and then to 100 K, and relaxed it. r²SCAN at 500 eV (PAW, Γ point, dipole correction) then relaxed it for up to 12 steps, towards 0.12 eV/Å. Atoms tagged 0 stayed where the potentials put them, and those tagged 2 moved as one body. The undoped stacks' and crystalline oxides' values were calculated beforehand in the DFT code, with the same PAW files. A threshold shift is the vacuum step of a blank, which is the same stack with a layer of HfO₂, less this stack's.", "check_against_measurements": "This method missed its check: for six elements, differences between mean shifts were 0.32 V off, where 0.25 was allowed and predicting no change gives 0.44. That supports a large change's direction, and not its size. The other quantities are unchecked. No measured shift was compared for B. Measured with Y alone, in other stacks: −0.14 V for 0.1 nm of its oxide, and −0.22 V for 0.7 nm (Zheng et al., IEEE Transactions on Electron Devices, 2022).", "limits": "There is no silicon channel, gate metal or fixed charge, and the layer was put at the interface by hand. The potentials have no explicit long-range electrostatics. PET-MAD's energies favour large dipoles more than r²SCAN's do, so it probably exaggerates differences between layers. The slab's free faces can set its gap. The melt's height is fixed by an assumed volume for each oxide, which the added thickness mostly repeats.", "note": "This is one small glass. Its step scatters from glass to glass by 0.6 to 1.2 V, depending on the layer, so only the mean of many is a prediction. A state's shares are as the DFT code divides it among the atoms, and another division would give other shares.", "zero_of_the_shifts": "The blank only adds HfO₂ to HfO₂, which should shift nothing, yet its vacuum step lies 0.26 ± 0.05 V from that of the stack with no layer, for an unknown cause. So the zero of these shifts is unsure by about that much, and those from the blank were mostly more negative than the measured ones. This layer's mean shift is negative from the blank and positive from the stack with no layer, so the calculation doesn't show which way it moves a threshold.", "threshold_shift_of_all_cells_V": {"mean": -0.194, "standard_error": 0.08, "cells": 128, "mean_from_the_stack_with_no_layer": 0.071}, "r2SCAN": {"vacuum_step_hafnia_less_silica_eV": -0.298, "slab_gap_eV": 4.257, "highest_filled_state_shares": {"Si": 0.0, "O": 0.95, "Hf": 0.04, "B": 0.0, "Y": 0.0}, "lowest_empty_state_shares": {"Si": 0.3, "O": 0.63, "Hf": 0.01, "B": 0.01, "Y": 0.05}, "threshold_shift_V": -0.323, "largest_force_left_eV_per_angstrom": 0.092, "dopants": {"B": {"effective_coordination_number": 2.97, "oxygen_bond_angstrom": 1.363, "share_of_its_oxygens_on_Si": 0.67, "share_of_its_oxygens_on_Hf": 0.25}, "Y": {"effective_coordination_number": 4.42, "oxygen_bond_angstrom": 2.214, "share_of_its_oxygens_on_Si": 0.41, "share_of_its_oxygens_on_Hf": 0.65}}, "Si_O_Si_bridges": 39, "oxygens_on_one_Si": 18, "O_O_bonds": 0}, "structure_from_the_learned_potentials": {"cell_angstrom": [10.5, 10.5, 29.0], "elements": "Si O O Si Si O O O O Si O O O Si O Si O Si O O O O Si O Si Si Si Si O O Si O O O Si Si Si Si O O O O Si O O O Si O O O O O O O O Si O O O O O O O O O Si O Si O Si O Si O O O Hf O O Hf O Hf Hf Hf O O Hf Hf O Hf O O O Hf O Hf O O O O O Hf Hf O O Hf O Hf O O O O O O Hf Hf O O Hf O O O O O Hf O Hf O O O Hf O Hf O O O Hf Hf O O Hf O O O O O O O O O B O B O B O O O Y Y Y Y O O B", "tags": "01111010111010101101110001110011001101001000010100111111110111100010000121221121212121122221121111212221221111211112212212112222221221121211212111111111111111111111", "positions_angstrom": [[6.169, 8.598, 8.494], [1.056, 2.051, 11.556], [9.992, 3.264, 9.506], [10.071, 1.465, 11.765], [8.551, 7.268, 12.439], [3.147, 6.063, 6.735], [1.751, 6.17, 13.078], [7.966, 6.501, 5.991], [5.269, 8.24, 9.876], [6.371, 6.436, 14.445], [7.228, 4.062, 12.536], [3.481, 0.656, 8.154], [5.905, 5.18, 10.589], [1.668, 5.991, 7.425], [9.038, 8.546, 13.284], [1.436, 3.488, 6.126], [0.336, 4.686, 11.212], [0.418, 5.234, 12.734], [7.749, 8.847, 8.685], [7.952, 2.832, 14.384], [5.288, 1.05, 10.136], [2.729, 9.007, 9.892], [9.06, 3.06, 6.471], [9.16, 4.525, 7.116], [2.323, 1.757, 8.342], [10.233, 9.502, 13.791], [7.148, 4.25, 10.908], [1.409, 8.041, 9.676], [2.502, 4.258, 5.112], [5.231, 5.897, 5.335], [9.009, 8.007, 9.307], [9.871, 9.804, 15.334], [0.892, 1.212, 8.864], [1.892, 6.64, 8.904], [4.077, 8.81, 10.842], [0.423, 3.997, 15.541], [6.396, 6.218, 6.478], [4.8, 0.724, 12.803], [6.425, 4.864, 7.416], [9.197, 1.808, 7.505], [1.228, 8.761, 13.554], [5.918, 7.503, 7.334], [6.14, 3.351, 6.839], [2.119, 2.193, 6.79], [5.834, 2.175, 7.908], [2.843, 2.605, 9.67], [3.899, 4.96, 5.762], [4.626, 9.805, 11.957], [10.445, 3.09, 5.531], [4.702, 3.563, 6.09], [2.268, 6.296, 19.619], [3.493, 1.53, 12.234], [0.944, 7.677, 11.186], [8.619, 7.634, 10.847], [2.997, 3.994, 11.89], [2.593, 2.544, 11.323], [6.944, 2.742, 10.309], [9.376, 0.927, 10.342], [7.493, 2.953, 5.956], [8.572, 4.868, 10.453], [3.42, 7.664, 11.936], [0.014, 8.703, 9.142], [1.71, 4.706, 16.311], [9.209, 6.753, 8.322], [0.376, 6.528, 6.504], [5.028, 0.92, 8.573], [10.194, 0.296, 12.85], [9.854, 1.72, 8.987], [5.696, 10.062, 8.073], [9.309, 6.097, 6.874], [1.32, 4.409, 7.485], [1.834, 7.68, 12.52], [7.37, 10.105, 22.07], [7.4, 5.694, 15.468], [2.116, 2.37, 23.835], [5.62, 3.741, 22.36], [7.561, 7.539, 17.928], [9.629, 4.801, 16.138], [3.872, 6.325, 23.463], [2.096, 8.851, 20.15], [2.12, 3.74, 22.362], [5.58, 7.734, 17.17], [9.119, 8.991, 22.363], [3.714, 8.453, 17.991], [5.623, 5.18, 23.886], [7.335, 2.456, 19.68], [0.433, 7.595, 19.702], [7.368, 7.579, 21.878], [0.372, 6.326, 23.463], [0.367, 7.578, 21.878], [9.12, 7.621, 23.836], [6.276, 9.636, 17.57], [2.108, 9.907, 18.17], [5.622, 10.43, 23.886], [1.612, 4.7, 18.468], [5.755, 3.385, 16.335], [2.001, 3.494, 20.223], [9.185, 3.096, 20.245], [2.117, 7.62, 23.838], [0.054, 0.467, 18.508], [2.119, 8.99, 22.364], [7.372, 6.326, 23.462], [3.865, 7.578, 21.879], [7.844, 0.587, 19.497], [0.37, 1.077, 23.46], [0.37, 10.104, 22.072], [0.412, 2.03, 19.761], [7.412, 4.031, 18.246], [0.635, 8.417, 17.877], [0.564, 4.175, 13.925], [0.366, 2.328, 21.876], [10.389, 5.959, 18.624], [1.556, 0.417, 16.384], [7.807, 3.651, 16.164], [5.476, 4.612, 18.251], [9.12, 10.429, 23.886], [3.863, 2.328, 21.877], [3.855, 2.332, 19.69], [0.372, 4.855, 22.073], [2.121, 10.429, 23.887], [0.452, 3.141, 18.18], [5.617, 2.371, 23.832], [4.737, 5.821, 16.776], [3.86, 7.564, 19.805], [2.123, 5.178, 23.888], [3.87, 1.077, 23.461], [9.117, 2.371, 23.832], [3.87, 4.854, 22.073], [5.618, 7.621, 23.834], [9.12, 3.742, 22.36], [3.576, 3.795, 18.245], [7.371, 1.078, 23.459], [3.869, 10.104, 22.073], [8.084, 1.688, 16.815], [2.379, 0.981, 19.51], [5.619, 8.992, 22.362], [9.969, 0.882, 16.607], [7.366, 2.33, 21.876], [5.336, 6.441, 19.099], [7.33, 9.214, 19.338], [9.121, 5.18, 23.886], [5.499, 1.791, 18.704], [7.371, 4.857, 22.07], [5.567, 3.678, 20.256], [9.083, 2.628, 12.295], [3.034, 2.246, 15.61], [3.653, 0.51, 17.14], [9.187, 8.611, 20.144], [9.58, 6.115, 12.944], [9.794, 4.254, 10.401], [0.054, 2.448, 15.638], [6.171, 1.778, 10.88], [5.889, 7.786, 15.223], [2.748, 1.136, 16.279], [7.062, 6.879, 12.987], [6.15, 1.505, 12.21], [5.064, 5.515, 14.004], [4.371, 5.54, 11.947], [9.306, 6.854, 16.935], [3.86, 4.23, 15.51], [5.718, 0.978, 16.471], [5.042, 0.584, 14.364], [5.558, 8.904, 20.248], [8.062, 3.125, 13.092]]}, "structure_after_r2SCAN": {"cell_angstrom": [10.5, 10.5, 29.0], "elements": "Si O O Si Si O O O O Si O O O Si O Si O Si O O O O Si O Si Si Si Si O O Si O O O Si Si Si Si O O O O Si O O O Si O O O O O O O O Si O O O O O O O O O Si O Si O Si O Si O O O Hf O O Hf O Hf Hf Hf O O Hf Hf O Hf O O O Hf O Hf O O O O O Hf Hf O O Hf O Hf O O O O O O Hf Hf O O Hf O O O O O Hf O Hf O O O Hf O Hf O O O Hf Hf O O Hf O O O O O O O O O B O B O B O O O Y Y Y Y O O B", "tags": "01111010111010101101110001110011001101001000010100111111110111100010000121221121212121122221121111212221221111211112212212112222221221121211212111111111111111111111", "positions_angstrom": [[6.169, 8.598, 8.494], [1.004, 1.946, 11.508], [9.921, 3.26, 9.462], [10.045, 1.311, 11.728], [8.547, 7.157, 12.373], [3.147, 6.063, 6.735], [1.797, 6.072, 12.922], [7.966, 6.501, 5.991], [5.245, 8.134, 9.805], [6.31, 6.171, 14.209], [7.264, 3.9, 12.599], [3.481, 0.656, 8.154], [5.856, 5.017, 10.632], [1.668, 5.991, 7.425], [8.95, 8.41, 13.286], [1.436, 3.488, 6.126], [0.363, 4.683, 11.073], [0.44, 5.159, 12.614], [7.749, 8.847, 8.685], [7.805, 2.376, 14.322], [5.252, 1.058, 10.127], [2.739, 8.998, 9.853], [9.06, 3.06, 6.471], [9.16, 4.525, 7.116], [2.323, 1.757, 8.342], [10.153, 9.368, 13.764], [7.136, 4.155, 10.989], [1.403, 8.056, 9.657], [2.502, 4.258, 5.112], [5.231, 5.897, 5.335], [9.019, 8.018, 9.29], [9.74, 9.738, 15.263], [0.892, 1.212, 8.864], [1.892, 6.64, 8.904], [4.083, 8.73, 10.785], [0.376, 3.718, 15.296], [6.396, 6.218, 6.478], [4.771, 0.554, 12.727], [6.425, 4.864, 7.416], [9.197, 1.808, 7.505], [1.153, 8.592, 13.604], [5.918, 7.503, 7.334], [6.14, 3.351, 6.839], [2.119, 2.193, 6.79], [5.834, 2.175, 7.908], [2.829, 2.589, 9.69], [3.899, 4.96, 5.762], [4.784, 9.675, 11.835], [10.445, 3.09, 5.531], [4.702, 3.563, 6.09], [2.25, 5.856, 19.302], [3.393, 1.226, 12.139], [0.932, 7.701, 11.162], [8.651, 7.603, 10.808], [2.989, 3.741, 12.05], [2.556, 2.368, 11.337], [6.989, 2.658, 10.34], [9.355, 0.857, 10.277], [7.493, 2.953, 5.956], [8.536, 4.829, 10.514], [3.394, 7.644, 11.896], [0.02, 8.716, 9.1], [1.659, 4.352, 16.12], [9.209, 6.753, 8.322], [0.376, 6.528, 6.504], [5.028, 0.92, 8.573], [10.203, 0.062, 12.702], [9.854, 1.72, 8.987], [5.696, 10.062, 8.073], [9.309, 6.097, 6.874], [1.32, 4.409, 7.485], [1.818, 7.631, 12.496], [7.324, 9.639, 21.792], [7.299, 5.392, 15.239], [2.07, 1.903, 23.558], [5.575, 3.275, 22.083], [7.524, 7.186, 17.66], [9.575, 4.514, 15.88], [3.826, 5.858, 23.186], [2.041, 8.42, 19.876], [2.074, 3.273, 22.085], [5.529, 7.379, 16.926], [9.074, 8.525, 22.085], [3.663, 8.093, 17.721], [5.577, 4.713, 23.609], [7.339, 2.055, 19.319], [0.408, 7.151, 19.446], [7.323, 7.113, 21.601], [0.326, 5.86, 23.186], [0.321, 7.112, 21.601], [9.074, 7.154, 23.558], [6.236, 9.267, 17.352], [2.063, 9.518, 17.899], [5.576, 9.963, 23.608], [1.536, 4.243, 18.232], [5.678, 3.076, 16.123], [1.924, 3.044, 19.947], [9.173, 2.664, 19.938], [2.071, 7.153, 23.56], [0.038, -0.016, 18.345], [2.073, 8.524, 22.087], [7.326, 5.86, 23.185], [3.819, 7.112, 21.602], [7.805, 0.16, 19.279], [0.324, 0.61, 23.183], [0.324, 9.637, 21.795], [0.397, 1.552, 19.542], [7.325, 3.82, 18.02], [0.584, 7.958, 17.597], [0.597, 4.037, 13.72], [0.32, 1.861, 21.599], [10.345, 5.506, 18.398], [1.502, 0.148, 16.202], [7.714, 3.432, 16.002], [5.367, 4.262, 17.997], [9.074, 9.963, 23.609], [3.818, 1.861, 21.599], [3.834, 1.914, 19.417], [0.326, 4.389, 21.796], [2.075, 9.962, 23.609], [0.422, 2.568, 17.845], [5.572, 1.904, 23.554], [4.641, 5.473, 16.498], [3.804, 7.178, 19.532], [2.077, 4.712, 23.61], [3.825, 0.61, 23.184], [9.071, 1.904, 23.554], [3.824, 4.388, 21.795], [5.572, 7.154, 23.557], [9.074, 3.275, 22.083], [3.501, 3.384, 18.006], [7.325, 0.611, 23.182], [3.824, 9.637, 21.795], [8.093, 1.559, 16.917], [2.372, 0.542, 19.268], [5.574, 8.525, 22.084], [9.991, 0.79, 16.543], [7.32, 1.864, 21.598], [5.279, 6.086, 18.807], [7.299, 8.797, 19.109], [9.075, 4.713, 23.609], [5.472, 1.379, 18.438], [7.325, 4.39, 21.793], [5.519, 3.246, 19.973], [9.073, 2.448, 12.302], [2.964, 1.934, 15.358], [3.626, 0.172, 16.876], [9.159, 8.157, 19.874], [9.629, 6.051, 12.881], [9.76, 4.243, 10.362], [-0.008, 2.178, 15.263], [6.144, 1.749, 10.89], [5.796, 7.504, 14.98], [2.718, 0.83, 16.051], [7.068, 6.674, 12.814], [6.054, 1.485, 12.214], [5.002, 5.289, 13.723], [4.172, 5.421, 11.767], [9.32, 6.554, 16.746], [3.814, 3.896, 15.196], [5.735, 0.626, 16.305], [4.994, 0.309, 14.26], [5.498, 8.48, 19.975], [8.013, 2.851, 13.091]]}, "run_times": ["melt and quench of 2 cells with the learned potential PET-MAD, 64 runs (164 atoms): 2,114 to 5,485 s each on 4 vCPUs (AMD EPYC, Intel Xeon).", "r²SCAN relaxation, 128 runs (164 atoms): 118 to 1,173 s each on 16 vCPUs (AMD EPYC, Intel Xeon).", "HSE06 single point, 4 runs (164 atoms): 602 to 1,145 s each on 16 vCPUs (Intel Xeon)."]}